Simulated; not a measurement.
{"what": "The least recoil energy that knocks Ga(OH) off a surface, as in sputtering and in the ion step of plasma atomic layer etching", "surface": "GaN(0001), with OH on three in four of the top Ga atoms and H₂O on the rest", "kick": "It's given to the group Ga(OH), led by its Ga, along the outward normal. All its atoms get the same velocity, whereas a real collision usually hits one. Of a recoil of the Ga alone, only 80% would be the motion of the group as a whole, so its threshold could be quite different.", "series": "Other records change the material, its ending, the modifier, its coverage, the kicked atoms or the angle.", "method": "Born–Oppenheimer molecular dynamics in plane-wave PAW DFT, with r²SCAN in VASP, a cutoff of 400 eV and no dipole correction. It has Γ alone, Gaussian smearing of 0.08 eV, whose free energy it follows, and the PAW files Ga_d, H, N and O.", "search": "The kicked atoms are given one common velocity, and the rest start still, at 0 K. Velocity Verlet moves them on VASP's forces, with no thermostat and a time step that keeps each move under about 0.1 Å. As bonds stretch, the electrons are solved again from spin-polarised starts, and a lower state is taken. A trial near the threshold then goes back to about where that state became the lower. The energy that it still gains is added to the outward motion of the kicked atoms and their ligands. A trial ends once the leading atom has turned back, or has come clear, with whatever it carries, by 2.5 Å more than the covalent radii's sum and at least 4 Å, or by 0.8 Å less once it's over the whole slab and pulled by under 0.2 eV/Å. One that does neither in 1.6 ps or 700 steps, or that nears the slab's next image, counts as not leaving. One that is clear counts as leaving if it has energy to spare. That is its kinetic energy along the normal, less the binding that remains and the numerical drift of the total energy, of which a hot molecule, or one with atoms that weren't kicked, is charged only its rise's share. The binding comes from the slab and the fragment calculated apart, each neutral and as it stands. Kicks are tried until one that takes it off and one that doesn't lie within 6%. That assumes that a stronger kick never does less, which can fail where the atom runs into others or can take them with it. Where that seemed likely, a weaker kick was tried too.", "limits": "This is one site and one direction, and counts only the first flight. What leaves is taken to be neutral, and the electrons stay in their lowest state that was found. Their total spin is free to change, which a real flight may be too quick for, and would then cost more. There are no vibrations, which would spread the threshold, and no spin–orbit coupling, which would lower it for a heavy open-shell atom. It isn't the ion energy at which sputtering begins, since an ion passes on only part of its energy, and that has to be turned outwards.", "check_against_measurements": "Three thresholds in r²SCAN were checked against electron-beam damage. A threshold's largest part is the energy to free an atom, which was checked by 24 elements' cohesive energies, without zero-point or spin–orbit terms. In r²SCAN those are a mean of 0.36 eV (6%) off, and the differences between elements 0.51 eV (25%), of which 94% have the right sign. The three thresholds meet the marks that were set beforehand, and those differences miss theirs, of 20%. Neither check has a surface of this sort, so it's unchecked.", "slab": "Ga₄₈H₂₄N₄₈O₁₂, over 105 Å². The slab was cut from the bulk crystal, with 4 bilayers, and H on three in four of the back's N atoms, which fills its bands. The lowest 2 bilayers and those H are held. The top's arrangement is the lowest in DFT of several that annealing with the learned potential PET-MAD-S proposed. The slab is undoped, so the field of the crystal's spontaneous polarisation isn't screened by carriers. A search found a rearranged form of the unmodified surface that r²SCAN+rVV10 puts 0.26 eV a cell lower, which wasn't used. Its lattice is r²SCAN+rVV10's, from our DFT code. Its free atoms were relaxed in r²SCAN in VASP, to a largest force of 0.02 eV/Å.", "threshold_in_r²SCAN": {"eV": 10.7, "between_eV": [10.44, 11.01], "found": "as the middle of those two kicks, to within 2.7%", "the_Ga_leaves_just_above_it_as": "Ga(OH)", "ratio_to_the_frozen_removal_energy": 1.48}, "the_kicked_atoms": {"about": "In r²SCAN, before the kick. Bonds are judged by distance, up to 1.25 times the covalent radii's sum, but none is counted between a compound's cations, and only one for an H on a non-metal. Bader's charges scatter by about 0.1 e between like atoms.", "kicked_mass_Da": 86.7, "depth_of_the_Ga_under_the_highest_atom_Å": 2.34, "bonds_to_the_rest_Å": {"Ga–N": [1.94, 1.95, 1.96]}, "bonds_within_the_group_Å": {"Ga–O": [1.85], "O–H": [0.97]}, "Bader_charges_e": {"the_kicked_Ga": 1.68, "the_whole_group": 1.02, "mean_of_the_atoms_that_hold_it": {"N": -1.6}}, "the_slab's_gap_on_these_k_points_eV": 2.68}, "frozen_removal_energy": {"about": "The energy to take the kicked atoms far away with every atom frozen, theirs and the slab's, as single points on the r²SCAN structure. The slab and the free atoms are each neutral, and each the lowest that a few starting spins led to. The other methods start from r²SCAN's electronic states, and only rVV10 has long-range dispersion. Nothing relaxes, so it's more than a desorption energy.", "eV": {"r²SCAN": 7.24, "r²SCAN+rVV10": 7.64, "PBEsol": 7.24, "RPBE": 5.57, "HSE06": 7.3}, "the_methods": "agree that it costs energy", "spread_eV": 2.07, "spread_%_of_r²SCAN's": 28.6, "moments_in_r²SCAN_μB": {"free Ga(OH)": 0, "the slab that is left": 2.0}}, "trials_in_r²SCAN": [{"kick_eV": 10.44, "outcome": "the Ga turned back", "after_fs": 208, "steps_calculated": 139, "highest_rise_of_the_group's_centre_Å": 3.12, "gained_by_changes_of_spin_state_eV": 0.01, "drift_of_the_total_energy_%_of_the_kick": 3.6}, {"kick_eV": 11.01, "outcome": "Ga(OH) leaves", "after_fs": 193, "steps_calculated": 131, "highest_rise_of_the_group's_centre_Å": 4.0, "kinetic_energy_along_the_normal_eV": 0.61, "binding_that_remains_eV": 0.25, "spare_eV": 0.26, "gained_by_changes_of_spin_state_eV": 0.05, "drift_of_the_total_energy_%_of_the_kick": 2.8}, {"kick_eV": 11.35, "outcome": "Ga(OH) leaves", "after_fs": 174, "steps_calculated": 116, "highest_rise_of_the_group's_centre_Å": 4.18, "binding_that_remains_eV": 0.13, "spare_eV": 0.9, "gained_by_changes_of_spin_state_eV": 0.01, "drift_of_the_total_energy_%_of_the_kick": 3.2}, {"kick_eV": 13.05, "outcome": "Ga(OH) leaves", "after_fs": 150, "steps_calculated": 100, "highest_rise_of_the_group's_centre_Å": 4.84, "kinetic_energy_along_the_normal_eV": 3.3, "binding_that_remains_eV": 0.08, "spare_eV": 3.03, "gained_by_changes_of_spin_state_eV": 0.08, "drift_of_the_total_energy_%_of_the_kick": 2.8}], "the_slowest_flight_that_left": {"about": "In r²SCAN, after the kick of 11.01 eV. The rise, the kinetic energy and the pull are along the normal, for the centre of mass of the kicked atoms with any ligands that hung on them, less any that have broken away. Their moment is that within the PAW spheres, which hold only part of it.", "columns": ["fs", "rise_Å", "kinetic_energy_eV", "the_cell's_potential_energy_eV", "pull_back_eV_per_Å", "moment_μB"], "rows": [[11.8, 0.57, 9.45, 1.47, 4.78, 0.0], [22.3, 1.02, 6.99, 3.61, 5.9, 0.0], [37.3, 1.54, 4.03, 6.54, 5.45, 0.0], [56.8, 2.02, 1.98, 7.93, 1.99, 0.2], [82.3, 2.52, 1.49, 8.44, 0.93, 0.25], [112.3, 3.01, 0.93, 8.68, 1.09, 0.27], [151.3, 3.51, 0.65, 8.53, 0.08, 0.0], [193.3, 4.0, 0.61, 8.18, 0.19, 0.0]], "hardest_pull_eV_per_Å": 5.9, "at_a_rise_of_Å": 1.02, "as_Ga(OH)_comes_clear": {"angle_from_the_normal_deg": 26, "kinetic_energy_of_its_sideways_motion_eV": 0.15, "kinetic_energy_of_its_rotation_and_vibration_eV": 0.33, "kinetic_energy_of_the_slab_eV": 2.05, "largest_move_of_an_atom_of_the_slab_Å": 0.79}}, "tests_of_the_method": {"The frozen removal energy in r²SCAN on a shifted 2×2 mesh": {"eV": 7.38, "difference_eV": 0.13, "difference_%": 1.9}, "The frozen removal energy in r²SCAN with harder or semicore PAW files at 600 eV": {"eV": 7.25, "difference_eV": 0.01, "difference_%": 0.1}}, "structure": {"about": "In Å, with atoms counted from 0.", "cell": [[11.006, 0.0, 0.0], [-5.503, 9.531, 0.0], [0.0, 0.0, 25.7]], "symbols": ["N", "N", "N", "N", "N", "N", "N", "N", "N", "N", "N", "N", "Ga", "Ga", "Ga", "Ga", "Ga", "Ga", "Ga", "Ga", "Ga", "Ga", "Ga", "Ga", "N", "N", "N", "N", "N", "N", "N", "N", "N", "N", "N", "N", "Ga", "Ga", "Ga", "Ga", "Ga", "Ga", "Ga", "Ga", "Ga", "Ga", "Ga", "Ga", "N", "N", "N", "N", "N", "N", "N", "N", "N", "N", "N", "N", "Ga", "Ga", "Ga", "Ga", "Ga", "Ga", "Ga", "Ga", "Ga", "Ga", "Ga", "Ga", "N", "N", "N", "N", "N", "N", "N", "N", "N", "N", "N", "N", "Ga", "Ga", "Ga", "Ga", "Ga", "Ga", "Ga", "Ga", "Ga", "Ga", "Ga", "Ga", "H", "H", "H", "H", "H", "H", "H", "H", "H", "O", "H", "H", "O", "H", "O", "H", "O", "H", "O", "H", "O", "H", "H", "O", "H", "O", "H", "H", "O", "H", "O", "H", "O", "H", "O", "H"], "positions": [[-0.917, 4.766, 2.954], [-0.921, 7.942, 3.021], [-3.667, 9.528, 3.02], [1.836, 3.18, 3.021], [1.836, 6.351, 3.021], [4.586, 1.588, 2.954], [4.582, 4.765, 3.021], [4.586, 7.942, 2.954], [7.339, 0.003, 3.021], [7.339, 3.174, 3.02], [-3.667, 6.357, 3.02], [10.085, 1.588, 3.021], [-1.795, 6.286, 3.604], [3.708, 0.068, 3.604], [0.917, 1.588, 3.64], [0.839, 4.766, 3.604], [0.917, 7.942, 3.64], [3.708, 3.109, 3.604], [3.708, 6.422, 3.604], [3.708, 9.463, 3.604], [6.341, 1.589, 3.604], [6.42, 4.765, 3.64], [6.342, 7.943, 3.604], [-1.795, 3.245, 3.604], [-1.834, 6.354, 5.56], [3.668, 0.0, 5.56], [0.917, 1.588, 5.56], [0.917, 4.766, 5.56], [0.917, 7.943, 5.56], [3.668, 3.177, 5.56], [3.668, 6.354, 5.56], [9.171, 0.0, 5.56], [6.42, 1.588, 5.56], [6.42, 4.766, 5.56], [-4.586, 7.943, 5.56], [-1.834, 3.177, 5.56], [-0.917, 4.766, 6.198], [-0.917, 7.943, 6.198], [1.834, 0.0, 6.198], [1.834, 3.177, 6.198], [1.834, 6.354, 6.198], [4.586, 1.588, 6.198], [4.586, 4.766, 6.198], [4.586, 7.943, 6.198], [7.337, 0.0, 6.198], [7.337, 3.177, 6.198], [-3.668, 6.354, 6.198], [-0.917, 1.588, 6.198], [-0.916, 4.773, 8.153], [-0.912, 7.943, 8.156], [-3.667, 9.529, 8.143], [1.836, 3.174, 8.155], [1.83, 6.357, 8.153], [4.589, 1.591, 8.163], [4.587, 4.769, 8.153], [4.586, 7.953, 8.148], [1.826, 9.528, 8.16], [7.335, 3.167, 8.155], [7.339, 6.345, 8.145], [-0.913, 1.6, 8.144], [-1.836, 6.358, 8.818], [-1.835, 9.529, 8.807], [0.917, 1.58, 8.797], [0.914, 4.766, 8.802], [0.915, 7.94, 8.829], [3.672, 3.178, 8.798], [3.666, 6.365, 8.785], [9.169, 0.016, 8.791], [6.419, 1.584, 8.834], [6.427, 4.759, 8.799], [-4.58, 7.936, 8.789], [-1.833, 3.187, 8.808], [-1.847, 6.362, 10.775], [-1.842, 9.531, 10.754], [0.93, 1.568, 10.741], [0.923, 4.755, 10.762], [0.921, 7.924, 10.793], [3.676, 3.197, 10.777], [3.676, 6.388, 10.741], [9.181, 0.044, 10.737], [6.413, 1.571, 10.818], [6.423, 4.74, 10.744], [6.426, 7.92, 10.734], [-1.831, 3.204, 10.754], [-0.917, 4.781, 11.431], [-0.928, 7.948, 11.429], [-3.668, 9.51, 11.406], [1.831, 3.164, 11.329], [1.849, 6.338, 11.423], [4.566, 1.58, 11.423], [4.6, 4.792, 11.316], [4.598, 7.982, 11.303], [1.857, 9.511, 11.43], [7.353, 3.167, 11.429], [7.326, 6.339, 11.417], [-0.9, 1.628, 11.401], [-0.904, 7.942, 2.001], [1.828, 0.011, 2.0], [1.827, 3.166, 2.001], [1.828, 6.365, 2.001], [4.599, 4.765, 2.001], [1.828, 9.52, 2.001], [7.331, 3.188, 2.0], [7.33, 6.343, 2.0], [-0.904, 1.588, 2.001], [-0.744, 5.106, 13.242], [7.446, 5.437, 13.583], [-1.08, 4.371, 13.772], [-0.993, 8.171, 13.259], [-0.969, 7.298, 13.686], [-3.97, 9.368, 13.238], [-3.343, 8.727, 13.613], [1.91, 2.838, 13.253], [1.087, 2.34, 13.509], [2.187, 6.101, 13.232], [1.435, 5.648, 13.648], [4.229, 1.648, 13.252], [4.28, 0.747, 13.62], [2.759, 2.291, 13.43], [4.608, 5.084, 13.237], [3.733, 5.543, 13.461], [4.655, 8.252, 13.228], [5.519, 8.762, 13.426], [3.818, 8.764, 13.459], [2.236, 9.371, 13.242], [1.562, 8.856, 13.71], [7.592, 3.264, 13.261], [6.885, 2.823, 13.753], [6.981, 6.226, 13.247], [5.437, 5.643, 13.432], [-0.651, 1.843, 13.219], [9.507, 2.084, 13.629]], "held_atoms": [0, 1, 2, 3, 4, 5, 6, 7, 8, 9, 10, 11, 12, 13, 14, 15, 16, 17, 18, 19, 20, 21, 22, 23, 24, 25, 26, 27, 28, 29, 30, 31, 32, 33, 34, 35, 36, 37, 38, 39, 40, 41, 42, 43, 44, 45, 46, 47, 96, 97, 98, 99, 100, 101, 102, 103, 104], "kicked_atoms": [84, 105, 107], "direction_of_the_kick": [0, 0, 1], "moves_of_over_0.2_Å_by_the_end_of_the_trial_at_11.01_eV": {"N 72": [-0.06, 0.28, -0.12], "Ga 84": [-0.45, -0.58, 4.04], "O 105": [-0.16, -1.62, 3.9], "H 106": [-0.17, 0.2, 0.14], "H 107": [0.89, -1.5, 3.55], "O 108": [0.22, 0.13, 0.07], "H 109": [-0.06, 0.27, 0.21], "O 112": [0.24, -0.03, 0.06], "H 113": [0.5, -0.28, 0.1], "H 115": [0.08, 0.35, 0.28], "O 116": [0.33, 0.11, 0.07], "H 118": [0.37, 0.16, -0.02], "O 119": [-0.14, 0.16, -0.02], "H 120": [-0.2, 0.14, -0.06], "H 122": [-0.19, 0.24, 0.03], "O 124": [0.08, 0.25, 0.08], "H 125": [-0.02, 0.54, 0.15], "O 126": [-0.65, -0.04, -0.05], "H 127": [-0.51, -0.3, -0.19], "O 128": [-0.01, 0.22, 0.03], "H 129": [-0.21, 0.19, 0.03], "O 130": [-0.11, -0.38, 0.02], "H 131": [-0.16, -0.77, -0.04]}}, "run_times": ["r²SCAN relaxation in VASP (132 atoms): 876 s on 32 vCPUs (Intel Xeon).", "single point in VASP (r²SCAN), 9 runs (129 to 132 atoms): 73 to 1,449 s each on 32 vCPUs (AMD EPYC, Intel Xeon).", "single points of a free atom or molecule in VASP, in several spin states (r²SCAN), 5 runs (3 atoms): 51 to 89 s each on 16 vCPUs (AMD EPYC, Intel Xeon).", "a leg of a r²SCAN trajectory in VASP, 12 runs (132 atoms): 1,761 to 6,565 s each on 32 vCPUs (AMD EPYC, Intel Xeon).", "single points in VASP (r²SCAN, r²SCAN+rVV10, PBEsol, RPBE), 2 runs (129 to 132 atoms): 285 to 332 s each on 32 vCPUs (AMD EPYC, Intel Xeon).", "single points of a free atom or molecule in VASP, in several spin states (r²SCAN, r²SCAN+rVV10, PBEsol, RPBE) (3 atoms): 126 s on 16 vCPUs (AMD EPYC).", "r²SCAN single point in VASP, with Bader's charges by critic2 (132 atoms): 178 s on 32 vCPUs (AMD EPYC).", "single points in VASP (r²SCAN, HSE06), 2 runs (129 to 132 atoms): 794 to 1,567 s each on 32 vCPUs (AMD EPYC, Intel Xeon).", "single points of a free atom or molecule in VASP, in several spin states (r²SCAN, HSE06) (3 atoms): 253 s on 16 vCPUs (AMD EPYC)."]}